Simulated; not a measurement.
{"formula": "CsRbZn2Sb2", "space_group": "P-3m1", "property": "relaxed structure and formation energy", "method": {"name": "r²SCAN+rVV10", "program": "dft"}, "notes": ["A learned potential took the relaxation's first steps, and DFT finished it. No distortion of lower symmetry was looked for, except any that an order of spins or orbitals brings, so the crystal may be unstable against one.", "The values with spin–orbit coupling rest on a further run, with no atom moved. All the others leave it out.", "The hull is built from a list of measured and predicted phases of these elements, in the same method. Most of those were relaxed by a learned potential and then loosely by DFT, which in a few left the potential's cell as it was.", "The formation energy is relative to bcc Cs, bcc Rb, hcp Zn and rhombohedral Sb.", "Our list of phases has no other structure of this formula, so none was compared.", "Without spin–orbit coupling, a narrow gap in r²SCAN+rVV10 of a compound of Sb, Te, Hg or Tl can be too wide as well as too narrow.", "With spin–orbit coupling a gap in r²SCAN+rVV10 is usually too narrow, so it needn't be nearer the real one than the gap without."], "values": {"formation_energy_eV_per_atom": -0.498, "energy_above_hull_meV_per_atom": 0, "cohesive_energy_eV_per_atom": 2.26, "band_gap_eV": 0.88, "gap_is_direct": false, "least_direct_gap_eV": 0.91, "density_g_per_cm3": 4.79, "volume_Å3_per_atom": 34.26, "magnetic_order": "none", "formation_energy_with_spin_orbit_eV_per_atom": -0.499, "band_gap_with_spin_orbit_eV": 0.69, "least_direct_gap_with_spin_orbit_eV": 0.73, "dimensions_of_bonding": 3, "is_polar": false, "nearest_neighbours_Å": {"Zn–Sb": 2.62, "Rb–Zn": 3.81, "Cs–Sb": 3.98}, "neighbours": {"Cs": "6 Sb at 3.98 Å, 6 Zn at 3.99 Å and 6 Cs at 4.54 Å", "Rb": "6 Zn at 3.81 Å, 6 Sb at 3.82 Å and 6 Rb at 4.54 Å", "Zn": "3 Sb at 2.62 Å, 3 Rb at 3.81 Å and 3 Cs at 3.99 Å", "Sb": "3 Zn at 2.62 Å, 3 Rb at 3.82 Å and 3 Cs at 3.98 Å"}, "lowest_mixture_of_other_formulas": [{"formula": "CsZnSb", "space_group": "P6_3/mmc", "share_of_atoms": 0.5, "formation_energy_eV_per_atom": -0.504, "structure_is_by_analogy": true}, {"formula": "RbZnSb", "space_group": "P6_3/mmc", "share_of_atoms": 0.5, "formation_energy_eV_per_atom": -0.491, "structure_is_by_analogy": true}], "energy_above_that_mixture_meV_per_atom": -1}, "structure": {"cell": {"a": 4.535, "c": 11.541}, "sites": [["Cs", "1a", 0, 0, 0], ["Rb", "1b", 0, 0, 0.5], ["Zn", "2d", "1/3", "2/3", 0.2607], ["Sb", "2d", "1/3", "2/3", 0.7407]], "relaxed_in": "r²SCAN+rVV10", "before_relaxation": {"source": "a calculated one from the Alexandria database", "space_group": "P-3m1", "cell": {"a": 4.617, "c": 11.781}, "sites": [["Cs", "1a", 0, 0, 0], ["Rb", "1b", 0, 0, 0.5], ["Zn", "2d", "1/3", "2/3", 0.2609], ["Sb", "2d", "1/3", "2/3", 0.7418]]}}, "notes_on_the_results": {"notes": ["The relaxed crystal is itself among the listed phases, one from Alexandria.", "No moments survive from a start with parallel spins.", "The band gap is indirect, from Γ to M. The least direct gap lies at Γ."], "on_the_method": {"known_error": "On compounds with a large volume per atom in our tests, it missed measured formation enthalpies by 0.06 eV per atom and volumes by 1.7% on average. Its competing phases and elements may have used any of our builds. Put on one zero, their energies agreed within 0.13 meV per atom in nine of ten, but about one magnetic run in fifty ended in another state."}}, "run_times": {"relaxation_and_ground_state": ["The learned potential PET-MAD, first guess at the structure, which DFT may not use (6 atoms): 14 s on 4 vCPUs (AMD EPYC).", "r²SCAN+rVV10 single point, 4 runs (6 atoms): from 5 s (50 k-points, spin-polarised) to 6 s (256 k-points) on 4 vCPUs (AMD EPYC), summing to 21 s.", "r²SCAN+rVV10 relaxation (6 atoms, 144 k-points, 5 steps): 10 s on 4 vCPUs (AMD EPYC).", "r²SCAN+rVV10 single point with band energies, 2 runs (6 atoms, 144 k-points): 6 s (bands at 8 k-points) and 7 s (bands at 69 k-points) on 4 vCPUs (AMD EPYC).", "r²SCAN+rVV10+SOC single point with band energies, 2 runs (6 atoms, 72 k-points): 4 s (bands at 7 k-points) and 6 s (with a search for the band edges over many further k-points) on 16 vCPUs (AMD EPYC).", "Together these used 6.5 vCPU-minutes."]}}